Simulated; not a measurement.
{"fragment": "COOH", "formula": "CHO2", "face": "D0₂₃-ZrAl₃(110)", "about": "Part of a network of reactions for the thermal atomic layer deposition of ZrAl3 on itself. The slab was cut from the crystal at rev-vdW-DF2's lattice (a = 4.007, c = 17.296 Å), and is 8.6 Å thick, with its lowest 57% of atoms held and Al outermost. In rev-vdW-DF2 it had the lowest surface energy of 26 endings of 5 low-index faces that aren't polar, each in its smallest cell, at chemical potentials midway between those of the film's equilibria with its two neighbouring solids. In rev-vdW-DF2's tests of this slab with Cl, CO and an adatom, a finer k-mesh than the energies' moved an energy of adsorption by up to 0.03 eV (1.9%), a wider cell (where the site was the same) by 0.01 eV (0.7%), and more held layers by 0.05 eV (3.6%), where the percentages are of those energies' mean size. The film is taken to be this form of the crystal, though it may grow in another, or be amorphous.", "method": "Plane-wave PAW DFT. rev-vdW-DF2 made the structures and vibrations, from starts that learned potentials proposed, and r²SCAN+rVV10, optB88-vdW and RPBE are single points on those structures. optB88-vdW is close kin to rev-vdW-DF2, so their agreement shows little, and RPBE has no dispersion, so it binds large fragments too weakly. A star marks what is adsorbed. Each fragment is alone in its cell on a clean face, where a film that grows is crowded and rough. Energies are electronic, with no zero-point energy unless they say so. The slab is Al66Zr18, with its lowest 48 atoms held, in a cell of 1.47 nm² by 25 Å, with a dipole correction. Its k-mesh is 2×2 shifted for structures and 3×3 shifted for energies, which are extrapolated from a Gaussian smearing of 0.2 eV. Each energy had a search for lower electronic states. rev-vdW-DF2's also tested for a magnet, and the other methods have spin only where it found one. Free molecules and solids were relaxed in rev-vdW-DF2 too, in cells and meshes of their own, and each method has one cutoff for them and the slab. Atoms count as bonded within 1.22 times the sum of their covalent radii plus 0.1 Å, and hollows of different stacking aren't told apart. Wavenumbers are with the slab held still, so by the reduced mass the stretch of a bond to one of its atoms is too low, by up to about half where that atom is much the lighter.", "search": "The learned potential PET-MAD relaxed 112 starts, which were made by docking it at random sites. It then tried 64 changes to the lowest. Another learned potential relaxed 144 more starts. DFT relaxed 3 of the proposed structures.", "known_errors": ["Against 9 binding energies of H, O and small molecules on Ru, Rh and Ir, derived from measurements, the mean absolute error was 0.33 eV (29% of the mean size) in rev-vdW-DF2, 0.49 (43%) in r²SCAN+rVV10, 0.33 (29%) in optB88-vdW and 0.29 (25%) in RPBE. In rev-vdW-DF2, all of them were too strong. RPBE's error is mostly that of NH₃ and two alkanes, which it binds too weakly or not at all. In rev-vdW-DF2, 7 differences between them of over 0.2 eV (0.61 on average) were 25% off, and 100% had the right sign. So rev-vdW-DF2 missed our pass mark (0.2 eV and 25%, with differences under 50% off and 85% right in sign). Trends between faces are barely tested. No measured case had a halogen, a precursor or a large ligand, or was on Mo or a compound.", "A random 75 early fragments were searched again, about three times as hard and from another seed. In rev-vdW-DF2 that found a state over 0.1 eV lower (3% of a mean formation energy) in 6 of them, by at most 0.8 eV. The larger ones among them had had about 50 to 65 starts on PET-MAD, where later ones have 112."], "first_starts_that_became_something_else_on_PET-MAD": {"CO* + OH*": 23}, "formation_energy_eV": {"reaction": "2 H2O(g) + CH4(g) → COOH* + 3.5 H2(g)", "rev-vdW-DF2": 0.82, "r²SCAN+rVV10": 1.01, "optB88-vdW": 0.68, "RPBE": 1.47, "range": "0.79 eV, 79% of their mean size (0.33 eV without RPBE)", "signs": "agree"}, "in_rev-vdW-DF2": {"bonded": "O to 1 Al; C to 1 Al", "bonds_to_the_slab_Å": {"O1–Al(s)": [1.89], "C2–Al(s)": [2.04]}, "own_bonds_Å": {"O1–C2": 1.28, "C2–O3": 1.33, "O3–H4": 0.99}, "bader_charge_e": -1.01, "bader_charges_e": {"O1": -1.34, "C2": 0.85, "O3": -1.08, "H4": 0.56}, "work_function_eV": {"clean": 4.21, "with_it": 3.92}, "largest_move_of_a_slab_atom_Å": 0.21, "poses_and_their_eV_above_it_on_the_structures_mesh": [["O to 1 Al; C to 1 Al", 0.0], ["O to 1 Al; C to 1 Al", 0.41], ["O to 1 Al; C to 1 Al", 0.47]], "structure_Å": "O1 0.00 0.00 1.78; C2 -0.90 -0.91 1.81; O3 -1.29 -1.30 3.03; H4 -0.78 -0.78 3.70; Al(s) 0.57 0.57 0.07; Al(s) -1.66 -1.69 0.10"}, "run_times": ["a search for a fragment's poses with the learned potential PET-MAD (88 atoms): 826 s on 16 vCPUs (Intel Xeon).", "relaxations with a learned potential, and not DFT (88 atoms): 28 s on one shared H100.", "rev-vdW-DF2 relaxation of a slab, 4 runs (84 to 88 atoms): 34 to 94 s each on 16 vCPUs (AMD EPYC, Intel Xeon).", "rev-vdW-DF2 single point on a slab, with a search for lower electronic states, 3 runs (84 to 88 atoms): 63 to 354 s each on 16 vCPUs (AMD EPYC, Intel Xeon).", "r²SCAN+rVV10 single point on a slab, with a search for lower electronic states, 2 runs (84 to 88 atoms): 99 to 166 s each on 16 vCPUs (AMD EPYC, Intel Xeon).", "optB88-vdW single point on a slab, with a search for lower electronic states, 2 runs (84 to 88 atoms): 48 to 56 s each on 16 vCPUs (AMD EPYC).", "RPBE single point on a slab, with a search for lower electronic states, 2 runs (84 to 88 atoms): 31 to 68 s each on 16 vCPUs (AMD EPYC, Intel Xeon).", "rev-vdW-DF2 force constants of an adsorbate by finite differences in the DFT code (88 atoms): 382 s on 16 vCPUs (AMD EPYC)."]}